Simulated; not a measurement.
{"step": "Al(N(CH3)2)(iPr-amd)* → Al(iPr-amd)* + N(CH3)2*", "abbreviations": {"iPr-amd": "N,N'-diisopropylacetamidinate, C8H17N2"}, "face": "θ-CuAl₂(001)", "about": "Part of a network of reactions for the thermal atomic layer deposition of CuAl2 on itself. The slab was cut from the crystal at rev-vdW-DF2's lattice (a = 6.044, c = 4.870 Å), and is 7.1 Å thick, with its lowest 55% of atoms held and Al outermost. In rev-vdW-DF2 it had the lowest surface energy of 29 endings of 9 low-index faces that aren't polar, each in its smallest cell, at chemical potentials midway between those of the film's equilibria with its two neighbouring solids. In rev-vdW-DF2's tests of this slab with Cl, CO and an adatom, a finer k-mesh than the energies' moved an energy of adsorption by up to 0.07 eV (5.8%), a wider cell (where the site was the same) by 0.02 eV (1.8%), and more held layers by 0.10 eV (8.0%), where the percentages are of those energies' mean size. The film is taken to be this form of the crystal, though it may grow in another, or be amorphous.", "method": "Plane-wave PAW DFT in our DFT code. rev-vdW-DF2 made the structures and vibrations, from starts that learned potentials proposed, and r²SCAN+rVV10, optB88-vdW and RPBE are single points on those structures. optB88-vdW is close kin to rev-vdW-DF2, so their agreement shows little, and RPBE has no dispersion, so it binds large fragments too weakly. A star marks what is adsorbed. Each fragment is alone in its cell on a clean face, where a film that grows is crowded and rough. Energies are electronic, with no zero-point energy unless they say so. The slab is Al80Cu30, with its lowest 60 atoms held, in a cell of 1.83 nm² by 27.5 Å, with a dipole correction. Its k-mesh is 2×2 shifted for structures and 3×3 for energies, which are extrapolated from a Gaussian smearing of 0.2 eV. Each energy had a search for lower electronic states. rev-vdW-DF2's also tested for a magnet, and the other methods have spin only where it found one. Wavenumbers are with the slab held still, so by the reduced mass the stretch of a bond to one of its atoms is too low, by up to about half where that atom is much the lighter. Reactants and products are each at their lowest found, and apart, from runs that aren't among those timed here. Atoms count as bonded within 1.22 times the sum of their covalent radii plus 0.1 Å, and hollows of different stacking aren't told apart.", "search": "The learned potential PET-MAD began 18 scans and 40 guesses with the bonds half made, and refined the lowest, which it also tried at 24 other places. Another learned potential climbed from 32 copies of the lowest tops. DFT tried 5 of the lowest paths, and a lower one may exist. Moves between sites and conformers are taken to be faster than the step. One calculator jumped between all these structures, which is the likely cause of any warning on its trajectory's energy.", "known_errors": ["Against 15 barriers of small molecules on Ru, Rh, Ir and NiAl, derived from measurements (three are those of functionals that match molecular beams, one of them RPBE), the mean absolute error was 0.41 eV (46% of the mean size) in rev-vdW-DF2, 0.50 (55%) in r²SCAN+rVV10, 0.35 (39%) in optB88-vdW and 0.16 (18%) in RPBE. On average rev-vdW-DF2 put the 7 from the gas 0.56 eV (77%) too low, the 5 splittings on the surface 0.29 eV (31%) too low and the 3 recombinations 0.28 eV (22%) too high. In rev-vdW-DF2, 29 differences between them of over 0.2 eV (0.87 on average) were 58% off, and 86% had the right sign. So rev-vdW-DF2 missed our pass mark (0.2 eV and 25%, with differences under 50% off and 85% right in sign). RPBE met it. Trends between faces are barely tested. No measured case had a halogen, a precursor or a large ligand, or was on Mo or a silicide.", "In all 26 whole reactions that were checked against tabulated enthalpies (of metal halides, carbonyls and RuO₄), all four methods put the way from the gaseous precursor to the film too far uphill, by a mean 1.6 to 1.9 eV a molecule (47% to 57% of the mean size). Their spread doesn't show this error, and how it's shared among the steps is unknown.", "A random 162 steps were searched again on PET-MAD alone, about three times as hard and from another seed. In rev-vdW-DF2 its top was over 0.1 eV lower (about 14% of a typical barrier) in 24, and that much higher in 11. Only 10 of the lower ones were converged saddles that lead to the products, and those were at most 0.5 eV lower.", "As a test of the program alone, VASP made r²SCAN+rVV10 single points on the same structures for 1099 steps of smaller fragments without spin. Its barriers differed from our DFT code's by a mean 0.004 eV (0.6% of their mean size), and by at most 0.03."], "outcome": "The top is a saddle that was converged on DFT's forces, with a negative curvature along its mode. DFT relaxations from its two sides gave the structures before and after it. Those could stop at 0.05 eV/Å, so either may be a shelf and no true minimum.", "top_above_the_reactants_eV": {"r²SCAN+rVV10": 1.26, "optB88-vdW": 1.05, "RPBE": 0.84}, "reaction_energy_eV": {"rev-vdW-DF2": 0.44, "r²SCAN+rVV10": 0.28, "optB88-vdW": 0.54, "RPBE": 1.04, "range": "0.76 eV, 132% of their mean size (0.26 eV without RPBE)", "signs": "agree"}, "rates": {"about": "By transition-state theory, at kT/h over the highest in free energy of the top and the two sides, with no tunnelling, diffusion or count of equivalent paths. Where two fragments meet, a constant is per site, and is to be multiplied by both coverages. The adsorbate's atoms vibrate harmonically on a rigid slab, with imaginary modes and those under 50 cm⁻¹ raised to that, which understates the entropy of what is loosely bound.", "°C": [200, 300, 400], "forward": {"rev-vdW-DF2_zero_point_change_to_the_top_eV": -0.09, "rev-vdW-DF2_prefactor_over_the_top_at_300_°C_per_s": "6.9e+13", "log10_rate_constant_per_s": {"rev-vdW-DF2": [3.4, 5.3, 6.6], "r²SCAN+rVV10": [1.3, 3.5, 5.1], "optB88-vdW": [3.5, 5.4, 6.7], "RPBE": [1.5, 3.3, 4.6], "range": [2.2, 2.1, 2.1], "range_without_RPBE": [2.2, 1.9, 1.6]}}, "backward": {"rev-vdW-DF2_zero_point_change_to_the_top_eV": 0.0, "rev-vdW-DF2_prefactor_over_the_top_at_300_°C_per_s": "1.9e+15", "log10_rate_constant_per_s": {"rev-vdW-DF2": [8.6, 9.8, 10.7], "r²SCAN+rVV10": [4.8, 6.7, 8.0], "optB88-vdW": [9.8, 10.8, 11.5], "RPBE": [13.0, 13.1, 13.1], "range": [8.2, 6.4, 5.1], "range_without_RPBE": [5.0, 4.1, 3.5]}}}, "in_rev-vdW-DF2": {"apart": {"Al(N(CH3)2)(iPr-amd)*": "Al to 3 Al; N to 1 Al", "Al(iPr-amd)*": "Al to 4 Al and 1 Cu; C to 1 Al; N to 1 Al (×2)", "N(CH3)2*": "N to 2 Al"}, "along_the_path": {"before": {"eV_against_the_top_on_the_structures_mesh": -1.07, "parting_Al1–N33_Å": 1.96, "bonded": "Al to 3 Al; N to 1 Al"}, "top": {"eV_against_the_top_on_the_structures_mesh": 0.0, "parting_Al1–N33_Å": 3.21, "bonded": "Al to 3 Al; N to 1 Al"}, "after": {"eV_against_the_top_on_the_structures_mesh": -0.21, "parting_Al1–N33_Å": 4.19, "bonded": "Al to 3 Al; N to 1 Al"}}, "at_the_top": {"bonds_to_the_slab_Å": {"Al1–Al(s)": [2.55, 2.9, 3.07], "N33–Al(s)": [1.89]}, "own_bonds_Å": {"Al1–C6": 2.38, "C2–C6": 1.5, "Al1–N7": 1.96, "C6–N7": 1.33, "N7–C8": 1.46, "C8–C10": 1.53, "C8–C14": 1.53, "Al1–N18": 1.97, "C6–N18": 1.34, "N18–C19": 1.46, "C19–C21": 1.53, "C19–C25": 1.52, "C29–N33": 1.45, "N33–C34": 1.46}, "bader_charge_e": -0.76, "bader_charges_e": {"Al1": 0.97, "C2": 0.01, "C6": 0.98, "N7": -1.36, "C8": 0.39, "C10": 0.02, "C14": 0.02, "N18": -1.34, "C19": 0.38, "C21": 0.01, "C25": 0.02, "C29": 0.34, "N33": -1.34, "C34": 0.33}, "work_function_eV": {"clean": 4.06, "with_it": 3.16}, "largest_move_of_a_slab_atom_Å": 0.56, "wavenumbers_cm-1": "83i 31 35 41 49 57 66 75 84 86 88 97 117 120 140 162 181 209 226 228 233 254 255 267 274 279 287 292 378 402 412 433 448 481 492 549 560 610 807 814 869 896 898 909 923 923 926 1005 1008 1038 1057 1071 1109 1110 1117 1126 1130 1151 1160 1207 1224 1292 1296 1321 1332 1341 1343 1348 1360 1364 1379 1400 1404 1410 1412 1419 1422 1424 1425 1429 1431 1432 1439 1443 1447 1447 1453 1496 2817 2821 2870 2881 2896 2906 2914 2918 2920 2927 2933 2936 2959 2984 2985 2993 2994 3002 3008 3013 3022 3023 3062", "structure_Å": "Al1 0.00 0.00 2.19; C2 0.32 -1.19 5.87; H3 0.14 -2.28 5.86; H4 -0.43 -0.75 6.54; H5 1.32 -1.01 6.28; C6 0.18 -0.64 4.48; N7 1.16 -0.07 3.77; C8 2.51 0.22 4.23; H9 2.51 0.28 5.34; C10 3.47 -0.89 3.81; H11 4.49 -0.68 4.14; H12 3.48 -0.98 2.71; H13 3.16 -1.87 4.21; C14 2.95 1.58 3.70; H15 2.29 2.38 4.06; H16 2.91 1.59 2.59; H17 3.98 1.80 4.00; N18 -0.96 -0.69 3.77; C19 -2.11 -1.49 4.18; H20 -2.10 -1.57 5.28; C21 -2.02 -2.91 3.61; H22 -2.85 -3.54 3.98; H23 -1.07 -3.40 3.87; H24 -2.09 -2.88 2.51; C25 -3.41 -0.81 3.77; H26 -3.52 0.17 4.25; H27 -3.44 -0.66 2.68; H28 -4.28 -1.43 4.05; C29 -0.28 3.75 3.09; H30 -0.66 4.77 3.33; H31 -0.06 3.25 4.06; H32 0.67 3.87 2.55; N33 -1.22 2.97 2.31; C34 -2.42 2.71 3.09; H35 -2.17 2.17 4.03; H36 -3.13 2.08 2.53; H37 -2.97 3.64 3.38; Al(s) 0.69 1.25 0.08; Al(s) -1.54 -1.10 -0.01; Al(s) 1.04 -1.96 0.08; Al(s) -1.46 3.31 0.47"}}, "notes": ["Whatever has over nine atoms other than H is in a wider cell than the rest. Each energy is taken against its own cell's clean slab.", "In RPBE the top lies below the reactants or the products, so the barrier is only the rise to the higher of those."], "run_times": ["a search for a fragment's poses with the learned potential PET-MAD (147 atoms): 1,749 s on 16 vCPUs (AMD EPYC).", "a search for a step's saddles with the learned potential PET-MAD (147 atoms): 1,648 s on 16 vCPUs (AMD EPYC).", "rev-vdW-DF2 search for a saddle and its ends in our DFT code, with the learned potential PET-MAD choosing the steps, 2 runs (147 atoms): 802 to 2,126 s each on 16 vCPUs (AMD EPYC).", "rev-vdW-DF2 relaxation of a slab in our DFT code (110 atoms): 31 s on 16 vCPUs (AMD EPYC).", "rev-vdW-DF2 single point on a slab in our DFT code, with a search for lower electronic states, 3 runs (110 to 147 atoms): 26 to 491 s each on 16 vCPUs (AMD EPYC, Intel Xeon).", "r²SCAN+rVV10 single point on a slab in our DFT code, with a search for lower electronic states, 2 runs (110 to 147 atoms): 165 to 845 s each on 16 vCPUs (AMD EPYC, Intel Xeon).", "optB88-vdW single point on a slab in our DFT code, with a search for lower electronic states, 2 runs (110 to 147 atoms): 61 to 181 s each on 16 vCPUs (AMD EPYC, Intel Xeon).", "RPBE single point on a slab in our DFT code, with a search for lower electronic states, 2 runs (110 to 147 atoms): 47 to 62 s each on 16 vCPUs (AMD EPYC).", "searches for saddles and their ends with a learned potential, and not DFT (147 atoms): 27 s on one shared H100.", "rev-vdW-DF2 force constants of an adsorbate by finite differences in our DFT code, 7 runs (147 atoms): 699 to 1,571 s each on 16 vCPUs (AMD EPYC, Intel Xeon)."]}